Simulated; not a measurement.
{"formula": "Cs2LiFe(CN)6", "space_group": "Fm-3m", "property": "phonon spectrum", "method": {"name": "harmonic phonons by finite displacements in r²SCAN", "program": "Our DFT code for the forces and phonopy 4.13 for the interpolation, with our own scripts for the force constants and sums", "known_error": "In our tests of r²SCAN, 11 of 136 crystals with a measured structure had an imaginary mode, and in 7 crystals whose lowest mode was at 20i to 73i cm⁻¹, VASP's lay within 9 cm⁻¹ of it."}, "notes": ["The force constants are from frozen waves at 4 distinct wavevectors, on a superlattice that is at least 14 Å across.", "Its magnetic state has less symmetry than its space group, as has any distortion that comes with it, which can split modes, and where it makes two kinds of one named point, the softer is listed.", "The LO–TO splitting is from Born charges and ε∞ found by perturbation theory in our DFT code with PBEsol+U, on the crystal as relaxed in PBEsol+U, with a U of 3.5 eV on Fe, so the longitudinal modes and the highest frequency are less sure than the rest.", "The zone's boundary is listed only where a wave doubles the cell.", "The dispersion's lines are in the reciprocal axes of the conventional cell, and run from Γ up to the wave that doubles the primitive cell. A point with * is interpolated, which is least sure for the lowest branches, and can make a real mode imaginary. At ζ = 0 the longitudinal modes have their shift for that direction. The moments make some equivalent directions unlike. Each line is only one of those, and its indices don't say which.", "A negative frequency is an imaginary one.", "The remaining notes are on the crystal's structure and ground state.", "r²SCAN can choose the wrong magnetic order, or give one to a crystal that really has none."], "caution": "Some of these results are doubtful; see the notes after them.", "structure": {"cell": {"a": 10.53}, "sites": [["Cs", "8c", 0.25, 0.25, 0.25], ["Li", "4a", 0, 0, 0], ["Fe", "4b", 0.5, 0.5, 0.5], ["C", "24e", 0.3189, 0, 0], ["N", "24e", 0.2084, 0, 0]], "relaxed_in": "r²SCAN", "starting_structure": "a measured one from the Crystallography Open Database"}, "values": {"has_imaginary_modes": true, "most_imaginary_frequency_cm-1": -40, "most_imaginary_at": "Γ", "highest_frequency_cm-1": 2196, "optical_frequencies_at_gamma_cm-1": [-40, -31, -31, 34, 34, 37, 38, 38, 45, 127, 127, 132, 172, 177, 177, 191, 191, 197, 320, 320, 320, 323, 323, 330, 398, 398, 410, 410, 424, 431, 440, 440, 473, 476, 476, 478, 494, 575, 575, 2170, 2170, 2171, 2178, 2178, 2196], "frequencies_at_zone_boundary_cm-1": {"X": [-31, 26, 26, 28, 32, 34, 48, 55, 59, 84, 86, 90, 129, 130, 134, 138, 145, 147, 159, 161, 199, 322, 325, 325, 338, 341, 344, 398, 401, 409, 415, 425, 425, 443, 443, 469, 469, 477, 480, 491, 574, 575, 2170, 2171, 2172, 2176, 2180, 2195], "L": [26, 26, 30, 30, 41, 42, 55, 55, 74, 92, 97, 97, 109, 109, 115, 143, 143, 144, 184, 184, 200, 293, 293, 336, 347, 347, 348, 393, 393, 423, 423, 430, 431, 440, 440, 471, 471, 475, 477, 495, 574, 574, 2170, 2170, 2173, 2178, 2178, 2196]}, "dispersion_cm-1": {"(ζ, 0, 0)": {"ζ = 0": [-40, -31, -31, 0, 0, 0, 34, 34, 37, 38, 43, 69, 127, 127, 132, 172, 177, 178, 191, 191, 197, 320, 320, 323, 323, 330, 343, 398, 403, 410, 410, 429, 431, 440, 445, 473, 476, 476, 478, 494, 575, 575, 2170, 2171, 2173, 2178, 2178, 2195], "ζ = 1/2*": [-33, 16, 19, 30, 30, 35, 43, 47, 50, 55, 55, 95, 122, 125, 130, 147, 162, 164, 182, 183, 196, 314, 314, 325, 331, 342, 343, 398, 398, 410, 420, 427, 431, 441, 444, 472, 472, 476, 479, 492, 575, 575, 2170, 2171, 2172, 2177, 2179, 2195], "ζ = 1": [-31, 26, 26, 28, 32, 34, 48, 55, 59, 84, 86, 90, 129, 130, 134, 138, 145, 147, 159, 161, 199, 322, 325, 325, 338, 341, 344, 398, 401, 409, 415, 425, 425, 443, 443, 469, 469, 477, 480, 491, 574, 575, 2170, 2171, 2172, 2176, 2180, 2195]}, "(ζ, ζ, 0)": {"ζ = 0": [-40, -31, -31, 0, 0, 0, 34, 34, 37, 38, 40, 70, 127, 127, 132, 173, 177, 177, 191, 191, 197, 320, 320, 323, 323, 330, 343, 398, 400, 410, 410, 431, 433, 440, 444, 473, 476, 476, 478, 494, 575, 575, 2170, 2171, 2173, 2178, 2178, 2195], "ζ = 1/2*": [24, 28, 30, 31, 40, 42, 52, 55, 58, 59, 95, 98, 103, 121, 137, 141, 144, 150, 178, 186, 191, 295, 314, 335, 336, 343, 347, 393, 400, 415, 423, 427, 430, 439, 444, 472, 473, 473, 478, 493, 574, 575, 2170, 2171, 2172, 2178, 2178, 2195], "ζ = 1": [-31, 26, 26, 28, 32, 34, 48, 55, 59, 84, 86, 90, 129, 130, 134, 138, 145, 147, 159, 161, 199, 322, 325, 325, 338, 341, 344, 398, 401, 409, 415, 425, 425, 443, 443, 469, 469, 477, 480, 491, 574, 575, 2170, 2171, 2172, 2176, 2180, 2195]}, "(ζ, ζ, ζ)": {"ζ = 0": [-40, -31, -31, 0, 0, 0, 34, 34, 37, 38, 44, 68, 127, 127, 132, 172, 177, 178, 191, 191, 197, 320, 320, 323, 323, 330, 343, 398, 405, 410, 410, 426, 431, 440, 446, 473, 476, 476, 478, 494, 575, 575, 2170, 2171, 2173, 2178, 2178, 2195], "ζ = 1/4*": [20, 23, 26, 29, 30, 34, 37, 37, 39, 53, 57, 84, 116, 130, 131, 154, 157, 164, 189, 190, 198, 303, 304, 328, 338, 342, 345, 395, 402, 416, 417, 424, 431, 439, 447, 472, 475, 476, 479, 492, 574, 575, 2170, 2171, 2172, 2178, 2178, 2195], "ζ = 1/2": [27, 29, 30, 34, 39, 39, 55, 57, 66, 92, 95, 98, 105, 111, 115, 139, 142, 146, 182, 186, 202, 292, 294, 331, 342, 348, 351, 393, 401, 420, 423, 423, 431, 437, 448, 470, 476, 477, 479, 490, 574, 575, 2170, 2171, 2172, 2178, 2178, 2195]}}, "density_of_states": {"bin_width_cm-1": 200, "percent_of_modes": [43, 16, 28, 0, 0, 0, 0, 0, 0, 0, 12], "percent_imaginary": 0.6}, "mean_frequency_cm-1": null, "zero_point_energy_meV_per_atom": null, "vibrational_entropy_J_per_K_mol_atoms": null, "isochoric_heat_capacity_J_per_K_mol_atoms": null}, "ground_state": {"method": "r²SCAN", "program": "our DFT code", "energy_above_hull_meV_per_atom": 117, "magnetic_order": "ferromagnetic", "kind_of_order_is_decided_in_this_method": false}, "notes_on_the_results": {"notes": ["There are imaginary modes at 2 of the 4 wavevectors that were calculated. The lowest calculated mode is 40i cm⁻¹ at Γ. It has 76% of its kinetic energy on N and 24% on C. N moves furthest. So the crystal would distort at 0 K, unless zero-point motion prevents it. Heat can make such a structure stable, which harmonic phonons can't show.", "The optical frequencies at Γ are without the shift of the longitudinal modes, which takes none above the highest.", "The sums over the modes don't count as values, since they need every mode to be real. With every imaginary mode, which is 0.6% of all, taken as a real one of the same size, the sums over the zone give a mean frequency of 498 cm⁻¹, a zero-point energy of 92.6 meV per atom, and at 298 K an entropy of 27.4 and a heat capacity of 18.5 J/(K·mol of atoms). The lowest gap in the spectrum runs from 202 to 292 cm⁻¹.", "The forces are those of its calculated ferromagnetic order at 0 K.", "The remaining notes are on the crystal's structure and ground state.", "Learned potentials relaxed some other structures of this formula and put them higher, and DFT didn't calculate them, so one may still be lower.", "The magnetic order is undecided, since the lowest states are too close to rank with confidence.", "The gap depends on the order: in r²SCAN and on the same k-points, another state, with opposed spins and no net moment, has a gap that is 0.13 eV wider.", "A distortion to a lower symmetry strains the crystal by up to 1.3% and shifts atoms by up to 0.03 Å, which is averaged out in the structure that is given.", "Without a U, the gap in r²SCAN of a compound with moments on an open d shell can be several times too narrow."]}, "run_times": {"this_property": ["Our DFT code, r²SCAN single point, 52 runs (spin-polarised): from 13 s (16 atoms, 6×6×6 k-mesh) to 2.0 min (32 atoms, 108 k-points) on 16 vCPUs (AMD EPYC), summing to 73 min.", "Our DFT code, PBEsol+U single point, 3 runs (spin-polarised): from 14 s (16 atoms, 5×5×5 k-mesh) to 19 s (32 atoms, 25 k-points) on 4 vCPUs (AMD EPYC), summing to 50 s.", "Our DFT code, PBEsol+U single point (32 atoms, 108 k-points, spin-polarised): 12 s on 16 vCPUs (AMD EPYC).", "Our DFT code, PBEsol+U search for the lowest filling of the orbitals (32 atoms, 4 k-points, spin-polarised, light settings): 45 s on 4 vCPUs (AMD EPYC).", "Our DFT code, PBEsol+U relaxation (32 atoms, 25 k-points, spin-polarised, 8 steps): 16 s on 16 vCPUs (AMD EPYC).", "Our DFT code, PBEsol+U single point with band energies (16 atoms, 5×5×5 k-mesh, bands at 35 k-points, spin-polarised): 9 s on 16 vCPUs (AMD EPYC).", "Our DFT code, PBEsol+U single point with band energies (16 atoms, 5×5×5 k-mesh, bands at 19 k-points, spin-polarised): 21 s on 4 vCPUs (AMD EPYC).", "Our DFT code, PBEsol+U DFPT permittivity and Born charges with their ground state (16 atoms, 4×4×4 k-mesh, further k-points of its own for the field's response, spin-polarised): 42 s on 16 vCPUs (AMD EPYC).", "phonopy, phonon spectrum and thermal properties from given force constants (16 atoms): 3 s on 4 vCPUs (AMD EPYC).", "phonopy, phonon density of states from given force constants (16 atoms): 2 s on 4 vCPUs (AMD EPYC).", "phonopy, phonon dispersion from given force constants (16 atoms): 1 s on 4 vCPUs (AMD EPYC).", "Together these used 20 vCPU-hours."]}}